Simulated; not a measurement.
{"step": "SiCl2I2* → SiClI2* + Cl*", "face": "tetragonal MoSi₂(110)", "about": "Part of a network of reactions for the thermal atomic layer deposition of MoSi2 on itself. The slab was cut from the crystal at rev-vdW-DF2's lattice (a = 3.215, c = 7.867 Å), and is 6.8 Å thick, with its lowest 50% of atoms held and Mo and Si outermost. In rev-vdW-DF2 its surface energy is 8% above that of the lowest face that was tried, (112), at chemical potentials midway between those of the film's equilibria with its two neighbouring solids. In rev-vdW-DF2's tests of this slab with Cl, CO and an adatom, a finer k-mesh than the energies' moved an energy of adsorption by up to 0.005 eV (0.2%), a wider cell (where the site was the same) by 0.007 eV (0.3%), and more held layers by 0.04 eV (2.1%), where the percentages are of those energies' mean size. The film is taken to be this form of the crystal, though it may grow in another, or be amorphous.", "method": "Plane-wave PAW DFT in our DFT code. rev-vdW-DF2 made the structures and vibrations, from starts that learned potentials proposed, and r²SCAN+rVV10, optB88-vdW and RPBE are single points on those structures. optB88-vdW is close kin to rev-vdW-DF2, so their agreement shows little, and RPBE has no dispersion, so it binds large fragments too weakly. A star marks what is adsorbed. Each fragment is alone in its cell on a clean face, where a film that grows is crowded and rough. Energies are electronic, with no zero-point energy unless they say so. The slab is Mo28Si56, with its lowest 42 atoms held, in a cell of 1.25 nm² by 25 Å, with a dipole correction. Its k-mesh is 2×2 shifted for structures and 3×3 for energies, which are extrapolated from a Gaussian smearing of 0.2 eV. Each energy had a search for lower electronic states. rev-vdW-DF2's also tested for a magnet, and the other methods have spin only where it found one. Wavenumbers are with the slab held still, so by the reduced mass the stretch of a bond to one of its atoms is too low, by up to about half where that atom is much the lighter. Reactants and products are each at their lowest found, and apart, from runs that aren't among those timed here. For a metal complex that any cycle doses, a whole silane, H2, O2, O3 and N2O, that is only among the forms in which it lands from the gas. Free molecules and solids were relaxed in rev-vdW-DF2 too, in cells and meshes of their own, and each method has one cutoff for them and the slab. Atoms count as bonded within 1.22 times the sum of their covalent radii plus 0.1 Å, and hollows of different stacking aren't told apart.", "search": "The learned potential PET-MAD began 18 scans and 40 guesses with the bonds half made, and refined the lowest, which it also tried at 24 other places. Another learned potential climbed from 32 copies of the lowest tops. DFT tried 3 of the lowest paths, and a lower one may exist. Moves between sites and conformers are taken to be faster than the step. One calculator jumped between all these structures, which is the likely cause of any warning on its trajectory's energy.", "known_errors": ["Against 15 barriers of small molecules on Ru, Rh, Ir and NiAl, derived from measurements (three are those of functionals that match molecular beams, one of them RPBE), the mean absolute error was 0.41 eV (46% of the mean size) in rev-vdW-DF2, 0.50 (55%) in r²SCAN+rVV10, 0.35 (39%) in optB88-vdW and 0.16 (18%) in RPBE. On average rev-vdW-DF2 put the 7 from the gas 0.56 eV (77%) too low, the 5 splittings on the surface 0.29 eV (31%) too low and the 3 recombinations 0.28 eV (22%) too high. In rev-vdW-DF2, 29 differences between them of over 0.2 eV (0.87 on average) were 58% off, and 86% had the right sign. So rev-vdW-DF2 missed our pass mark (0.2 eV and 25%, with differences under 50% off and 85% right in sign). RPBE met it. Trends between faces are barely tested. No measured case had a halogen, a precursor or a large ligand, or was on Mo or a silicide.", "A random 162 steps were searched again on PET-MAD alone, about three times as hard and from another seed. In rev-vdW-DF2 its top was over 0.1 eV lower (about 14% of a typical barrier) in 24, and that much higher in 11. Only 10 of the lower ones were converged saddles that lead to the products, and those were at most 0.5 eV lower.", "As a test of the program alone, VASP made r²SCAN+rVV10 single points on the same structures for 1099 steps of smaller fragments without spin. Its barriers differed from our DFT code's by a mean 0.004 eV (0.6% of their mean size), and by at most 0.03."], "outcome": "The top is a saddle that was converged on DFT's forces, with a negative curvature along its mode. DFT relaxations from its two sides gave the structures before and after it. Those could stop at 0.05 eV/Å, so either may be a shelf and no true minimum.", "top_above_the_reactants_eV": {"rev-vdW-DF2": 0.29, "r²SCAN+rVV10": 0.32, "optB88-vdW": 0.29, "RPBE": 0.27, "range": "0.05 eV, 17% of their mean size (0.03 eV without RPBE)"}, "top_above_the_free_molecule_eV": {"rev-vdW-DF2": -2.49, "r²SCAN+rVV10": -2.3, "optB88-vdW": -2.5, "RPBE": -0.87, "range": "1.63 eV, 80% of their mean size (0.20 eV without RPBE)", "signs": "agree"}, "reaction_energy_eV": {"rev-vdW-DF2": -0.74, "r²SCAN+rVV10": -0.75, "optB88-vdW": -0.71, "RPBE": -0.77, "range": "0.06 eV, 8% of their mean size (0.04 eV without RPBE)", "signs": "agree"}, "rates": {"about": "By transition-state theory, at kT/h over the highest in free energy of the top and the two sides, with no tunnelling, diffusion or count of equivalent paths. Where two fragments meet, a constant is per site, and is to be multiplied by both coverages. The adsorbate's atoms vibrate harmonically on a rigid slab, with imaginary modes and those under 50 cm⁻¹ raised to that, which understates the entropy of what is loosely bound.", "°C": [200, 300, 400], "forward": {"rev-vdW-DF2_zero_point_change_to_the_top_eV": -0.01, "rev-vdW-DF2_prefactor_over_the_top_at_300_°C_per_s": "4.0e+12", "log10_rate_constant_per_s": {"rev-vdW-DF2": [9.6, 10.1, 10.5], "r²SCAN+rVV10": [9.2, 9.8, 10.2], "optB88-vdW": [9.6, 10.2, 10.5], "RPBE": [9.8, 10.3, 10.6], "range": [0.6, 0.5, 0.4], "range_without_RPBE": [0.4, 0.4, 0.3]}}, "backward": {"rev-vdW-DF2_zero_point_change_to_the_top_eV": 0.0, "rev-vdW-DF2_prefactor_over_the_top_at_300_°C_per_s": "1.3e+12", "log10_rate_constant_per_s": {"rev-vdW-DF2": [1.0, 3.0, 4.3], "r²SCAN+rVV10": [0.6, 2.6, 4.0], "optB88-vdW": [1.5, 3.3, 4.6], "RPBE": [1.0, 2.9, 4.3], "range": [0.9, 0.7, 0.6], "range_without_RPBE": [0.9, 0.7, 0.6]}}, "from_the_gas": {"about": "Of an ideal gas that is trapped at every collision, and then either leaves or takes this step, on 15 sites a nm².", "collisions_per_site_and_s_at_10_Pa": [4300.0, 3900.0, 3600.0], "log10_chance_per_collision": {"rev-vdW-DF2": [0.0, 0.0, 0.0], "r²SCAN+rVV10": [0.0, 0.0, 0.0], "optB88-vdW": [0.0, 0.0, 0.0], "RPBE": [0.0, 0.0, 0.0], "range": [0.0, 0.0, 0.0], "range_without_RPBE": [0.0, 0.0, 0.0]}}}, "in_rev-vdW-DF2": {"apart": {"SiCl2I2*": "Si to 1 Si; Cl to 1 Mo; I to 1 Mo (×2)", "Cl*": "Cl to 1 Mo", "SiClI2*": "Si to 1 Mo and 1 Si; I to 1 Mo (×2)"}, "along_the_path": {"before": {"eV_against_the_top_on_the_structures_mesh": -0.31, "parting_Si2–Cl3_Å": 2.32, "bonded": "Si to 1 Si; Cl to 1 Mo; I to 1 Mo (×2)"}, "top": {"eV_against_the_top_on_the_structures_mesh": 0.0, "parting_Si2–Cl3_Å": 3.65, "bonded": "Si to 1 Si; Cl to 1 Mo; I to 1 Mo (×2)"}, "after": {"eV_against_the_top_on_the_structures_mesh": -0.18, "parting_Si2–Cl3_Å": 3.24, "bonded": "Si to 1 Mo and 1 Si; Cl to 1 Mo and 1 Si; I to 1 Mo (×2)"}}, "at_the_top": {"bonds_to_the_slab_Å": {"Si2–Si(s)": [2.45], "Cl3–Mo(s)": [2.49], "I4–Mo(s)": [2.88], "I5–Mo(s)": [2.88]}, "own_bonds_Å": {"Cl1–Si2": 2.09, "Si2–I4": 2.62, "Si2–I5": 2.62}, "bader_charge_e": -0.88, "bader_charges_e": {"Cl1": -0.7, "Si2": 1.1, "Cl3": -0.6, "I4": -0.34, "I5": -0.34}, "work_function_eV": {"clean": 4.45, "with_it": 4.82}, "d_band_centre_of_the_bonded_atoms_when_clean_eV": -0.11, "largest_move_of_a_slab_atom_Å": 0.18, "wavenumbers_cm-1": "25i 26 34 47 71 73 92 95 103 106 141 237 260 281 491", "structure_Å": "Cl1 0.00 0.00 4.44; Si2 -1.00 0.18 2.62; Cl3 2.57 -0.52 2.30; I4 -2.81 -1.71 2.81; I5 -2.02 2.59 2.80; Si(s) -0.96 0.17 0.17; Mo(s) 1.65 -0.33 -0.01; Mo(s) -2.73 -1.80 -0.06; Mo(s) -1.87 2.66 -0.07"}}, "run_times": ["a search for a fragment's poses with the learned potential PET-MAD (89 atoms): 656 s on 16 vCPUs (AMD EPYC).", "a search for a step's saddles with the learned potential PET-MAD (89 atoms): 748 s on 16 vCPUs (AMD EPYC).", "rev-vdW-DF2 search for a saddle and its ends in our DFT code, with the learned potential PET-MAD choosing the steps, 2 runs (89 atoms): 517 to 914 s each on 16 vCPUs (AMD EPYC).", "rev-vdW-DF2 relaxation of a slab in our DFT code (84 atoms): 23 s on 16 vCPUs (AMD EPYC).", "rev-vdW-DF2 single point on a slab in our DFT code, with a search for lower electronic states, 3 runs (84 to 89 atoms): 23 to 675 s each on 16 vCPUs (AMD EPYC, Intel Xeon).", "r²SCAN+rVV10 single point on a slab in our DFT code, with a search for lower electronic states, 2 runs (84 to 89 atoms): 89 to 142 s each on 16 vCPUs (AMD EPYC).", "optB88-vdW single point on a slab in our DFT code, with a search for lower electronic states, 2 runs (84 to 89 atoms): 34 to 44 s each on 16 vCPUs (AMD EPYC).", "RPBE single point on a slab in our DFT code, with a search for lower electronic states, 2 runs (84 to 89 atoms): 37 to 70 s each on 16 vCPUs (AMD EPYC, Intel Xeon).", "searches for saddles and their ends with a learned potential, and not DFT (89 atoms): 14 s on one shared H100.", "rev-vdW-DF2 force constants of an adsorbate by finite differences in our DFT code (89 atoms): 549 s on 16 vCPUs (Intel Xeon)."]}